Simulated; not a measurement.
{"formula": "Y2RhIrZn", "space_group": "Imm2", "property": "relaxed structure and formation energy", "method": {"name": "r²SCAN", "program": "dft", "known_error": "On alloys and other crystals with few anions or none in our tests, it missed measured formation enthalpies by 0.05 eV per atom and volumes by 1.5% on average. Its competing phases and elements may have used any of our builds. Put on one zero, their energies agreed within 0.13 meV per atom in nine of ten, but about one magnetic run in fifty ended in another state."}, "notes": ["A learned potential took the relaxation's first steps, and DFT finished it. No distortion of lower symmetry was looked for, except any that an order of spins or orbitals brings, so the crystal may be unstable against one.", "The values with spin–orbit coupling rest on a further run, with no atom moved. All the others leave it out.", "The hull is built from a list of measured and predicted phases of these elements, in the same method. Most of those were relaxed by a learned potential and then loosely by DFT, which in a few left the potential's cell as it was.", "In our tests the cohesive energies of 22 transition metals missed by 0.4 eV per atom on average, and a compound carries its elements' errors in proportion.", "The states at the Fermi level are averaged over about 0.1 eV.", "The formation energy is relative to hcp Y (ferromagnetic in r²SCAN, unlike the real metal; the moments lower that metal by about 40 meV per Y atom), fcc Rh, fcc Ir and hcp Zn.", "Our list of phases has no other structure of this formula, so none was compared."], "values": {"formation_energy_eV_per_atom": -0.832, "energy_above_hull_meV_per_atom": 0, "cohesive_energy_eV_per_atom": 5.29, "band_gap_eV": 0.0, "states_at_fermi_level_per_eV_per_atom": 0.48, "unenhanced_sommerfeld_coefficient_mJ_per_K2_per_mol_of_atoms": 1.13, "density_g_per_cm3": 9.01, "volume_Å3_per_atom": 19.84, "magnetic_order": "none", "formation_energy_with_spin_orbit_eV_per_atom": -0.823, "band_gap_with_spin_orbit_eV": 0.0, "states_at_fermi_level_with_spin_orbit_per_eV_per_atom": 0.48, "dimensions_of_bonding": 3, "is_polar": true, "nearest_neighbours_Å": {"Rh–Zn": 2.57, "Ir–Zn": 2.58, "Y–Rh": 2.89}, "neighbours": {"Y": "3 Rh (1 at 2.89 and 2 at 2.99 Å), 3 Ir (1 at 2.92 and 2 at 2.97 Å), 4 Zn (2 at 3.20, 1 at 3.35 and 1 at 3.39 Å) and 5 Y (1 at 3.33 and 4 at 3.66 Å)", "Rh": "2 Zn at 2.57 Å, 2 Ir at 2.75 and 3.11 Å and 6 Y (2 at 2.89 and 4 at 2.99 Å)", "Ir": "2 Zn at 2.58 Å, 2 Rh at 2.75 and 3.11 Å and 6 Y (2 at 2.92 and 4 at 2.97 Å)", "Zn": "2 Rh at 2.57 Å, 2 Ir at 2.58 Å and 8 Y (4 at 3.20, 2 at 3.35 and 2 at 3.39 Å) [distorted icosahedron]"}, "lowest_mixture_of_other_formulas": [{"formula": "Y2Ir2Zn", "space_group": "Immm", "share_of_atoms": 0.5, "formation_energy_eV_per_atom": -0.843, "structure_is_from": "OQMD"}, {"formula": "Y2Rh2Zn", "space_group": "Immm", "share_of_atoms": 0.5, "formation_energy_eV_per_atom": -0.816, "structure_is_from": "OQMD"}], "energy_above_that_mixture_meV_per_atom": -3}, "structure": {"cell": {"a": 4.108, "b": 8.245, "c": 5.858}, "sites": [["Y", "4d", 0, 0.2978, 0], ["Rh", "2a", 0, 0, 0.2608], ["Ir", "2a", 0, 0, 0.7306], ["Zn", "2b", 0, 0.5, 0.4961]], "relaxed_in": "r²SCAN", "before_relaxation": {"source": "a calculated one from the Open Quantum Materials Database", "space_group": "Imm2", "cell": {"a": 4.152, "b": 8.301, "c": 5.87}, "sites": [["Y", "4d", 0, 0.2973, 0], ["Rh", "2a", 0, 0, 0.2653], ["Ir", "2a", 0, 0, 0.7307], ["Zn", "2b", 0, 0.5, 0.4982]]}}, "notes_on_the_results": {"notes": ["No lower state came from starting with parallel spins."]}, "run_times": {"relaxation_and_ground_state": ["The learned potential PET-MAD, first guess at the structure, which DFT may not use (5 atoms): 13 s on 4 vCPUs (Intel Xeon).", "r²SCAN single point, 5 runs (5 atoms): from 5 s (288 k-points, light settings) to 14 s (288 k-points, spin-polarised, light settings) on 4 vCPUs (AMD EPYC), summing to 49 s.", "r²SCAN relaxation (5 atoms, 576 k-points, 4 steps): 10 s on 16 vCPUs (AMD EPYC).", "r²SCAN single point with band energies (5 atoms, 576 k-points, bands at 331 k-points): 23 s on 4 vCPUs (AMD EPYC).", "r²SCAN single point with density of states (5 atoms, 256 k-points, 2,048-point k-mesh for the density of states): 18 s on 4 vCPUs (AMD EPYC).", "r²SCAN+SOC single point with density of states (5 atoms, 256 k-points, 2,048-point k-mesh for the density of states): 15 s on 16 vCPUs (AMD EPYC).", "Together these used 14 vCPU-minutes."]}}